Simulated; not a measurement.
{"formula": "TiPd2Bi", "space_group": "P4/mmm", "property": "orbital make-up of the electronic states", "method": {"name": "r²SCAN, with Löwdin's projections of the states", "program": "our DFT code", "known_error": "In our tests on 61 crystals, our DFT code and VASP agreed within 0.05 eV on a centre and 1 point on a share nine times in ten, but another choice of orbitals often changes a share by 10 to 60% of itself, and typically moves a centre by 0.1 eV, or by 0.3 for an early metal's d and 0.7 for a metal's p."}, "notes": ["Our DFT code projects the states on free atoms' orbitals, made orthogonal by Löwdin's method, and our own script averages over energy, so counts and shares are approximate.", "A shell's centre is the mean energy of the middle 80% of its filled states, over all its element's atoms, and its marks are the means around their 10% and 90% points. Its count includes its share of the bonds, so a formally empty shell has one too.", "Energies are from the Fermi level, and states are counted down to −12 eV, or −17 for Ti 3d, Bi 6s and Bi 6p. A shell may have gaps between its marks, so its centre is a mean and needn't be a level. Weight in a distant band can pull a mark far out, and the centre too.", "Densities of states are of both spins, and are converged to about 5%, except beside narrow peaks and in dips. Those at the Fermi level are averaged over about 0.1 eV, so beside a steep edge they take in its tail.", "The rest of the states lies in shells that aren't named, such as most elements' outer s, or in no orbital, as between the atoms. Most metals' empty p shells aren't projected on, so their neighbours' counts and shares take in part of that weight.", "These states are calculated without spin–orbit coupling, which would split Bi 6p."], "values": {"filled_shells": {"Ti 3d": {"electrons_per_atom": 2.7, "centre_eV": -2.49, "lower_mark_eV": -4.9, "upper_mark_eV": -0.4}, "Pd 4d": {"electrons_per_atom": 9.3, "centre_eV": -3.67, "lower_mark_eV": -5.0, "upper_mark_eV": -2.1}, "Bi 6s": {"electrons_per_atom": 1.9, "centre_eV": -11.0, "lower_mark_eV": -13.0, "upper_mark_eV": -2.9}, "Bi 6p": {"electrons_per_atom": 3.3, "centre_eV": -3.79, "lower_mark_eV": -6.6, "upper_mark_eV": -0.9}}, "states_at_the_fermi_level_per_eV_per_atom": 0.55, "mean_states_per_eV_per_atom_in_ranges_from_the_fermi_level": {"−1.5 to 0 eV": 0.49, "−0.3 to 0 eV": 0.4, "0 to 0.3 eV": 0.7, "0 to 1.5 eV": 1.24}, "shares_at_the_fermi_level_percent": {"Ti 3d": 55, "Pd 4d": 19, "Bi 6p": 12, "Bi 6s": 2, "the rest": 11}, "states_at_the_fermi_level_per_eV_per_atom_of_its_element": {"Ti 3d": 1.22, "Pd 4d": 0.21, "Bi 6s": 0.045, "Bi 6p": 0.27}}, "structure": {"cell": {"a": 3.384, "c": 6.409}, "sites": [["Ti", "1a", 0, 0, 0], ["Pd", "2h", 0.5, 0.5, 0.2079], ["Bi", "1b", 0, 0, 0.5]], "relaxed_in": "r²SCAN", "starting_structure": "a calculated one from the Alexandria database"}, "ground_state": {"method": "r²SCAN", "program": "our DFT code", "energy_above_hull_meV_per_atom": 77, "magnetic_order": "none"}, "notes_on_the_results": {"notes": ["Within 1.5 eV of the Fermi level the density of states, per eV and atom and averaged over about 0.1 eV, is highest (2.11) at +0.60 eV. It stays above half of that from +0.38 to +0.83 eV. Within 1.5 eV of the Fermi level it is lowest (0.25) at −0.50 eV."]}, "run_times": {"this_property": ["Our DFT code, r²SCAN single point with density of states (4 atoms, 726 k-points, 3,610-point k-mesh for the density of states): 20 s on 4 vCPUs (AMD EPYC)."]}}